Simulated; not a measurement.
{"formula": "HfTiSi2", "space_group": "Pmn2_1", "property": "plasma frequency and Fermi velocity", "method": {"name": "r²SCAN", "program": "The DFT code and BoltzTraP2 26.3.1", "known_error": "In our tests on 28 metals, its plasma frequencies missed the measured ones by 13% in the median and were mostly too high, most of all in the magnets Fe and FeSn, at 1.7 and 2.6 times the measured."}, "notes": ["BoltzTraP2 interpolated the bands from 1796 irreducible k-points. The sums over the Fermi surface are at 300 K, without spin–orbit coupling. The plasma frequency is Drude's, unscreened. All electrons are taken to have one mean free path λ, which isn't calculated. Correlations that make electrons heavier are left out."], "structure": {"cell": {"a": 3.7, "b": 6.686, "c": 5.124}, "sites": [["Hf", "2a", 0, 0.0751, 0], ["Ti", "2a", 0, 0.5748, 0.2468], ["Si", "2a", 0, 0.22, 0.5146], ["Si", "2a", 0, 0.6927, 0.732]], "relaxed_in": "r²SCAN", "starting_structure": "a calculated one from the Open Quantum Materials Database"}, "values": {"plasma_frequency_eV": 2.51, "rms_fermi_velocity_1e5_m_per_s": 4.16, "resistivity_times_mean_free_path_1e-16_ohm_m2": 33.4, "lowest_plasma_frequency_eV": 2.49, "highest_plasma_frequency_eV": 2.55, "resistivity_times_mean_free_path_along_best_axis_1e-16_ohm_m2": 31.3, "resistivity_times_mean_free_path_along_worst_axis_1e-16_ohm_m2": 35.3}, "ground_state": {"method": "r²SCAN", "program": "dft", "energy_above_hull_meV_per_atom": 11, "magnetic_order": "none"}, "notes_on_the_results": {"notes": ["The plasma frequency is 2.55 eV along a, 2.49 along b and 2.49 along c, with a root mean square of 2.51. On their own k-mesh, these sums have 0.22 states per eV and atom at the Fermi level.", "The resistivity times λ is 31.3 × 10⁻¹⁶ Ω m² along a, 34.0 along b and 35.3 along c, with a harmonic mean of 33.4."]}, "run_times": {"this_property": ["r²SCAN single point with band energies (8 atoms, 360 k-points, bands at 105 k-points): 24 s on 4 vCPUs (AMD EPYC).", "r²SCAN single point with band energies, 6 runs (8 atoms, 360 k-points): from 9 s (bands at 260 k-points) to 34 s (bands at 1,796 k-points) on 16 vCPUs (AMD EPYC), summing to 2.0 min.", "BoltzTraP2, band interpolation and Boltzmann transport, 4 runs (8 atoms, 5 bands): from 3 s (105 irreducible k-points) to 16 s (1,796 irreducible k-points) on 4 vCPUs (AMD EPYC), summing to 28 s.", "Together these used 35 vCPU-minutes."]}}